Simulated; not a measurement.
{"material": "amorphous SiO₂/largely crystalline HfO₂ with an oxide layer of 50% La and 50% Mg", "family": "dipole layers between amorphous silica and largely crystalline hafnia", "design": {"dopant": "La", "codopant": "Mg", "share": 50}, "added_cations_1e14_per_cm2": {"La": 3.63, "Mg": 3.63}, "method": "Learned potentials made this structure. NEP89 quenched the two films, and PET-MAD relaxed them, and then, with every mass set to 25 u, melted the middle of the stack at 5000 K, held it at 3200 K for 4.5 ps, cooled it to 1400 K in 9 ps and then to 100 K, and relaxed it. r²SCAN at 500 eV (PAW, Γ point, dipole correction) then relaxed it for up to 12 steps, towards 0.12 eV/Å. Atoms tagged 0 stayed where the potentials put them, and those tagged 2 moved as one body. The undoped stacks' and crystalline oxides' values were calculated beforehand in the DFT code, with the same PAW files. A threshold shift is the vacuum step of a blank, which is the same stack with a layer of HfO₂, less this stack's.", "check_against_measurements": "This method missed its check: for six elements, differences between mean shifts were 0.32 V off, where 0.25 was allowed and predicting no change gives 0.44. That supports a large change's direction, and not its size. The other quantities are unchecked.", "limits": "There is no silicon channel, gate metal or fixed charge, and the layer was put at the interface by hand. The potentials have no explicit long-range electrostatics. PET-MAD's energies favour large dipoles more than r²SCAN's do, so it probably exaggerates differences between layers. The slab's free faces can set its gap. The melt's height is fixed by an assumed volume for each oxide, which the added thickness mostly repeats.", "note": "This is one small glass. Its step scatters from glass to glass by 0.6 to 1.2 V, depending on the layer, so only the mean of many is a prediction. A state's shares are as the DFT code divides it among the atoms, and another division would give other shares.", "zero_of_the_shifts": "The blank only adds HfO₂ to HfO₂, which should shift nothing, yet its vacuum step lies 0.26 ± 0.05 V from that of the stack with no layer, for an unknown cause. So the zero of these shifts is unsure by about that much, and those from the blank were mostly more negative than the measured ones.", "threshold_shift_of_all_cells_V": {"mean": -0.512, "standard_error": 0.077, "cells": 128, "mean_from_the_stack_with_no_layer": -0.247}, "r2SCAN": {"vacuum_step_hafnia_less_silica_eV": 0.121, "slab_gap_eV": 4.0, "highest_filled_state_shares": {"O": 0.96, "Si": 0.0, "Hf": 0.04, "La": 0.0, "Mg": 0.0}, "lowest_empty_state_shares": {"O": 0.68, "Si": 0.19, "Hf": 0.03, "La": 0.03, "Mg": 0.06}, "threshold_shift_V": -1.071, "largest_force_left_eV_per_angstrom": 0.12, "dopants": {"La": {"effective_coordination_number": 5.61, "oxygen_bond_angstrom": 2.459, "share_of_its_oxygens_on_Si": 0.55, "share_of_its_oxygens_on_Hf": 0.55}, "Mg": {"effective_coordination_number": 3.75, "oxygen_bond_angstrom": 1.998, "share_of_its_oxygens_on_Si": 0.8, "share_of_its_oxygens_on_Hf": 0.2}}, "Si_O_Si_bridges": 39, "oxygens_on_one_Si": 17, "O_O_bonds": 0}, "structure_from_the_learned_potentials": {"cell_angstrom": [10.5, 10.5, 29.0], "elements": "O O O O Si O O Si O O O Si O O Si O O Si O O O O O O O O O O Si O Si O Si O O Si O Si O O O O Si O Si O O Si O O Si Si Si O O Si O O O O O Si Si O Si Si O Si Si Si O O O O O O O O O O Hf Hf Hf Hf Hf O Hf O O Hf Hf O O O O O O O O Hf O O O Hf Hf O Hf O O Hf Hf O Hf O O Hf O O O O O O Hf O O Hf Hf Hf O O Hf Hf Hf O Hf O O O O O O O O O O La O O O O O O Mg O La Mg Mg La O Mg O La", "tags": "010000101011000010001100101101100111011101101010101010001111111000110110212121212221211122121222221122121221111222212111122112112111222211111221111111111111111111", "positions_angstrom": [[1.927, 1.31, 7.855], [8.602, 5.846, 11.577], [3.949, 4.829, 6.084], [0.362, 1.265, 5.734], [1.901, 1.433, 6.222], [4.692, 8.739, 5.6], [8.124, 6.396, 14.798], [2.369, 4.428, 6.214], [3.964, 2.564, 13.49], [0.579, 6.617, 7.658], [0.015, 7.256, 15.895], [8.86, 7.153, 16.041], [9.398, 4.539, 7.435], [5.057, 4.369, 8.285], [8.849, 8.543, 6.28], [2.846, 0.21, 5.708], [0.578, 8.918, 13.046], [0.757, 1.27, 8.972], [10.086, 7.746, 5.559], [2.122, 8.178, 6.079], [9.603, 0.449, 12.408], [10.166, 3.659, 12.111], [7.41, 8.107, 5.647], [7.438, 3.297, 8.66], [5.351, 2.647, 10.258], [5.612, 6.641, 6.894], [4.492, 8.336, 9.998], [2.503, 8.255, 11.512], [5.364, 5.053, 6.854], [1.854, 0.956, 12.693], [5.053, 3.611, 14.331], [6.166, 9.104, 7.718], [8.04, 3.655, 7.183], [3.756, 10.386, 14.117], [0.147, 5.098, 9.864], [8.626, 8.294, 9.471], [9.86, 1.13, 8.167], [0.509, 0.047, 13.169], [4.432, 0.62, 11.758], [0.72, 2.602, 9.863], [2.357, 2.89, 5.661], [8.459, 9.658, 10.318], [10.039, 6.248, 10.969], [6.804, 4.389, 6.373], [3.48, 1.064, 13.044], [1.598, 4.3, 7.67], [7.349, 7.358, 9.889], [5.981, 8.136, 6.41], [7.098, 1.056, 11.37], [1.528, 5.65, 5.459], [5.621, 1.133, 10.703], [9.491, 1.085, 6.58], [6.075, 3.803, 9.414], [8.904, 10.156, 6.128], [3.611, 9.394, 7.906], [0.962, 7.053, 6.141], [9.616, 2.362, 15.277], [0.577, 6.439, 12.166], [9.965, 7.579, 10.083], [1.099, 10.458, 9.814], [6.418, 4.972, 10.441], [8.169, 10.365, 11.796], [7.086, 6.269, 11.08], [8.875, 8.168, 7.854], [4.966, 9.235, 8.797], [0.256, 5.11, 8.173], [6.218, 6.747, 12.331], [0.843, 3.646, 11.064], [3.306, 9.262, 6.307], [1.542, 7.688, 12.653], [5.392, 0.19, 9.425], [8.444, 2.309, 6.36], [2.498, 6.515, 23.478], [2.456, 0.274, 19.857], [2.494, 1.266, 23.481], [3.826, 0.794, 17.102], [5.995, 8.955, 23.537], [6.041, 0.16, 15.809], [4.243, 1.305, 21.527], [4.45, 9.059, 18.096], [9.496, 5.144, 22.007], [4.246, 2.558, 23.111], [0.747, 7.807, 23.109], [9.211, 2.354, 17.211], [7.744, 7.808, 23.109], [10.299, 2.507, 19.133], [4.263, 9.544, 16.046], [9.538, 5.238, 19.854], [7.745, 1.308, 21.526], [0.746, 2.557, 23.11], [0.582, 0.67, 19.244], [2.496, 8.955, 23.541], [0.376, 0.89, 17.219], [0.747, 4.029, 21.721], [0.742, 1.306, 21.525], [2.496, 3.706, 23.539], [9.494, 6.512, 23.479], [7.743, 6.557, 21.524], [5.849, 5.374, 19.754], [0.711, 7.626, 19.595], [5.994, 6.514, 23.479], [9.496, 3.703, 23.532], [2.646, 7.908, 19.854], [2.498, 10.394, 22.012], [6.036, 1.833, 16.95], [5.995, 1.265, 23.481], [5.996, 5.144, 22.008], [2.338, 8.763, 16.071], [8.27, 6.435, 17.371], [4.49, 7.371, 19.372], [4.095, 4.248, 18.859], [7.745, 9.28, 21.721], [5.996, 10.394, 22.011], [9.496, 8.952, 23.532], [5.996, 3.706, 23.536], [7.743, 9.661, 19.184], [4.244, 6.555, 21.522], [4.379, 5.093, 14.215], [4.876, 3.019, 15.821], [7.45, 3.187, 16.914], [5.026, 2.381, 18.716], [4.245, 4.028, 21.722], [4.245, 7.806, 23.109], [0.628, 9.214, 18.322], [2.52, 4.719, 19.959], [7.746, 2.558, 23.11], [0.435, 9.335, 16.301], [7.839, 6.357, 19.301], [4.246, 9.278, 21.722], [1.012, 6.274, 18.253], [0.683, 4.344, 18.902], [4.242, 0.439, 19.065], [9.497, 10.393, 22.009], [0.75, 9.28, 21.722], [2.496, 5.143, 22.009], [7.745, 4.03, 21.72], [6.013, 10.429, 19.894], [2.531, 3.743, 17.65], [7.812, 0.703, 17.847], [6.518, 7.938, 19.231], [1.535, 4.387, 14.729], [9.496, 1.261, 23.482], [0.745, 6.554, 21.524], [9.074, 7.971, 19.506], [0.549, 0.213, 14.774], [9.039, 4.119, 14.079], [7.371, 9.487, 12.888], [6.586, 3.888, 13.895], [2.254, 4.155, 11.498], [5.424, 8.15, 14.877], [4.073, 6.061, 17.923], [10.429, 4.004, 17.091], [2.426, 9.134, 9.834], [2.522, 6.99, 13.715], [1.729, 2.439, 15.79], [2.636, 4.966, 13.206], [7.162, 9.352, 14.86], [2.181, 6.156, 16.145], [8.666, 8.814, 16.057], [6.183, 6.166, 14.263], [9.419, 10.458, 19.968], [4.709, 8.52, 12.531]]}, "structure_after_r2SCAN": {"cell_angstrom": [10.5, 10.5, 29.0], "elements": "O O O O Si O O Si O O O Si O O Si O O Si O O O O O O O O O O Si O Si O Si O O Si O Si O O O O Si O Si O O Si O O Si Si Si O O Si O O O O O Si Si O Si Si O Si Si Si O O O O O O O O O O Hf Hf Hf Hf Hf O Hf O O Hf Hf O O O O O O O O Hf O O O Hf Hf O Hf O O Hf Hf O Hf O O Hf O O O O O O Hf O O Hf Hf Hf O O Hf Hf Hf O Hf O O O O O O O O O O La O O O O O O Mg O La Mg Mg La O Mg O La", "tags": "010000101011000010001100101101100111011101101010101010001111111000110110212121212221211122121222221122121221111222212111122112112111222211111221111111111111111111", "positions_angstrom": [[1.927, 1.31, 7.855], [8.528, 5.806, 11.547], [3.949, 4.829, 6.084], [0.362, 1.265, 5.734], [1.901, 1.433, 6.222], [4.692, 8.739, 5.6], [7.991, 6.357, 14.626], [2.369, 4.428, 6.214], [3.843, 2.504, 13.431], [0.579, 6.617, 7.658], [-0.123, 7.19, 15.69], [8.735, 7.087, 15.873], [9.398, 4.539, 7.435], [5.057, 4.369, 8.285], [8.849, 8.543, 6.28], [2.846, 0.21, 5.708], [0.52, 8.901, 12.834], [0.757, 1.27, 8.972], [10.086, 7.746, 5.559], [2.122, 8.178, 6.079], [9.521, 0.431, 12.281], [10.118, 3.664, 12.046], [7.41, 8.107, 5.647], [7.438, 3.297, 8.66], [5.283, 2.627, 10.201], [5.612, 6.641, 6.894], [4.509, 8.309, 9.971], [2.421, 8.118, 11.316], [5.364, 5.053, 6.854], [1.751, 0.971, 12.56], [4.927, 3.565, 14.249], [6.166, 9.104, 7.718], [8.04, 3.655, 7.183], [3.595, 10.319, 13.982], [0.112, 5.1, 9.842], [8.568, 8.262, 9.456], [9.86, 1.13, 8.167], [0.429, 0.019, 13.013], [4.344, 0.597, 11.67], [0.678, 2.624, 9.806], [2.357, 2.89, 5.661], [8.344, 9.645, 10.24], [9.965, 6.208, 10.955], [6.804, 4.389, 6.373], [3.369, 1.024, 12.936], [1.598, 4.3, 7.67], [7.303, 7.29, 9.82], [5.981, 8.136, 6.41], [7.027, 1.058, 11.333], [1.528, 5.65, 5.459], [5.556, 1.126, 10.67], [9.491, 1.085, 6.58], [6.06, 3.779, 9.406], [8.904, 10.156, 6.128], [3.611, 9.394, 7.906], [0.962, 7.053, 6.141], [9.496, 2.237, 15.073], [0.507, 6.376, 12.147], [9.894, 7.56, 10.099], [1.096, 10.466, 9.818], [6.356, 4.92, 10.466], [8.08, 10.345, 11.723], [7.022, 6.242, 11.047], [8.875, 8.168, 7.854], [4.966, 9.235, 8.797], [0.256, 5.11, 8.173], [6.134, 6.746, 12.266], [0.81, 3.631, 11.028], [3.306, 9.262, 6.307], [1.479, 7.652, 12.513], [5.367, 0.196, 9.382], [8.444, 2.309, 6.36], [2.339, 6.354, 23.255], [2.304, 0.151, 19.652], [2.335, 1.105, 23.258], [3.658, 0.718, 16.936], [5.836, 8.794, 23.314], [5.877, 0.114, 15.635], [4.084, 1.145, 21.304], [4.302, 8.974, 17.932], [9.337, 4.983, 21.784], [4.087, 2.398, 22.888], [0.588, 7.647, 22.886], [9.084, 2.226, 17.01], [7.586, 7.647, 22.886], [10.162, 2.389, 18.919], [4.103, 9.477, 15.921], [9.366, 5.085, 19.636], [7.586, 1.147, 21.303], [0.587, 2.397, 22.887], [0.432, 0.546, 19.055], [2.337, 8.795, 23.318], [0.227, 0.773, 17.024], [0.588, 3.868, 21.498], [0.583, 1.146, 21.302], [2.337, 3.546, 23.316], [9.336, 6.351, 23.256], [7.584, 6.397, 21.301], [5.688, 5.241, 19.533], [0.554, 7.514, 19.413], [5.835, 6.354, 23.256], [9.337, 3.543, 23.309], [2.492, 7.794, 19.656], [2.339, 10.233, 21.789], [5.922, 1.749, 16.809], [5.836, 1.105, 23.258], [5.837, 4.984, 21.785], [2.2, 8.673, 15.926], [8.165, 6.32, 17.179], [4.344, 7.262, 19.18], [3.952, 4.144, 18.632], [7.586, 9.12, 21.498], [5.837, 10.234, 21.788], [9.337, 8.791, 23.309], [5.837, 3.545, 23.313], [7.595, 9.524, 18.968], [4.085, 6.395, 21.299], [4.271, 5.055, 14.134], [4.745, 3.011, 15.751], [7.34, 3.09, 16.673], [4.879, 2.285, 18.553], [4.086, 3.868, 21.498], [4.086, 7.646, 22.886], [0.477, 9.102, 18.143], [2.373, 4.576, 19.739], [7.587, 2.398, 22.886], [0.305, 9.257, 16.135], [7.687, 6.222, 19.098], [4.087, 9.118, 21.499], [0.835, 6.162, 18.071], [0.529, 4.228, 18.686], [4.097, 0.351, 18.905], [9.338, 10.233, 21.786], [0.591, 9.12, 21.499], [2.337, 4.983, 21.786], [7.586, 3.87, 21.497], [5.869, 10.297, 19.68], [2.363, 3.674, 17.429], [7.651, 0.611, 17.659], [6.372, 7.81, 19.005], [1.438, 4.349, 14.568], [9.337, 1.101, 23.259], [0.586, 6.394, 21.301], [8.921, 7.839, 19.323], [0.476, 0.13, 14.614], [8.87, 4.044, 14.002], [7.289, 9.448, 12.793], [6.447, 3.798, 13.768], [2.234, 4.125, 11.415], [5.297, 8.092, 14.767], [3.923, 5.976, 17.72], [10.259, 3.901, 16.874], [2.394, 9.116, 9.728], [2.496, 7.014, 13.58], [1.611, 2.37, 15.604], [2.564, 4.976, 13.097], [7.027, 9.3, 14.752], [2.058, 6.08, 16.01], [8.515, 8.741, 15.957], [6.043, 6.142, 14.192], [9.263, 10.331, 19.746], [4.576, 8.468, 12.467]]}, "run_times": ["melt and quench of 2 cells with the learned potential PET-MAD, 64 runs (162 atoms): 2,331 to 4,431 s each on 4 vCPUs (AMD EPYC, Intel Xeon).", "r²SCAN relaxation, 128 runs (162 atoms): 132 to 919 s each on 16 vCPUs (AMD EPYC, Intel Xeon).", "HSE06 single point, 4 runs (162 atoms): 407 to 680 s each on 16 vCPUs (AMD EPYC, Intel Xeon)."]}